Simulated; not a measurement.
{"material": "BaMg2Si2", "space_group": "I4/mmm (139)", "method": "Plane-wave PAW DFT in our DFT code, on a perfect, fully ordered crystal, which may really be disordered, or stable only at another pressure or temperature. The main method, r²SCAN, relaxed it at 0 K within its space group, and searched its primitive cell for a lower electronic or magnetic state. Its Fermi surface is in r²SCAN, PBEsol, LAK (the meta-GGA of Lebeda, Aschebrock and Kümmel), HSE06 and r²SCAN with spin–orbit coupling, all from that structure and any moments, with no further search. Spin–orbit coupling is left out unless it's named. The interpolated bands were cut into sheets at a row of energies, for a thermal mean at 295 K, and Chambers's formula was summed over the electrons' semiclassical orbits on them, without magnetic breakdown. Except in any section on phonons, the scattering isn't calculated. Every state is assumed to have either the same mean free path λ or the same relaxation time, whose size then cancels from the weak-field Hall coefficient.", "definitions": "The Hall tensor R is that of E = (R B) × J, and is negative for electrons. Its mean is a third of its trace. The Hall density is 1/|eR|, from that mean, and counts the carriers only for a single round pocket. ρλ is the resistivity times an equal path, and its mean is that of the mean conductivity. The Hall mobility is the size of the mean R over the mean resistivity, so in an anisotropic metal it mixes directions. It's left out where the anisotropy is extreme, or puts it above the mobility for every choice of axes. The ballistic conductance is per area of the named plane. x lies along a, y in the plane of a and b, and z at right angles to both.", "tests": "Our tests, as shares of a Hall tensor's largest component (or of 0.5e-10 m³/C, if that is more), for assumed scattering: in the main method, finer meshes and sheets moved about 4,000 metals' tensors at 0 K by a median 0.3%, about one in 100 by over 10%, and the worst by 56%. Our own sum over the triangles stands in for the orbits where the usual sheets failed, where ρλ differs over tenfold between directions, or where the tensors at 0 and 295 K lie very far apart. In PBEsol, VASP with BoltzTraP2 repeated 131 cells of up to 8 atoms within a median 2.5% for equal paths and 5% for equal times, though a tenth were over about 20% off, and the worst 73%. The finer settings moved the mean transverse magnetoresistance at 100 T nm by a median 0.3% of itself and up to 20%, where it's over 0.001%. HSE06's k-mesh is twice as coarse as the others', and neither it nor the phonons' meshes were tested.", "lab_check": "Our Hall coefficients missed their lab check, which was fixed beforehand for equal paths. In 15 nonmagnetic compounds at room temperature, two of them silicides and none an aluminide, the main method's differed from the measured ones by a median 59%, with one sign wrong, and 5 of 14 elements' signs were wrong too. For equal times the compounds' differed by 57%, with no sign wrong. With the phonons' own scattering they differed by 39%, with no sign wrong, in the 14 that gave a value. Most of the measurements are of films or were read off figures, and three doubtful ones were left out. Other studies of three of our worst misses, which we looked for only afterwards, differ from those used by up to tenfold and lie nearer to ours, so these figures may overstate our errors up to twofold.", "series": ["Crystals in I4/mmm with 1 Ba, 2 Si and 2 X in the primitive cell: Hall coefficients"], "doubts": ["Some of these results are doubtful; see the notes after them."], "with_the_phonons'_scattering": "Its phonons weren't calculated, so its stability is unchecked too.", "Hall_coefficient_at_295_K_for_assumed_scattering_1e-10_m3_C": {"r²SCAN": {"equal_mean_free_paths": {"field along a": 21.9, "field along c": -17.4, "mean": 8.79}, "equal_relaxation_times": {"field along a": 29.5, "field along c": -6.3, "mean": 17.6}}, "PBEsol": {"equal_mean_free_paths": {"field along a": -2.74, "field along c": -9.99, "mean": -5.16}, "equal_relaxation_times": {"field along a": 7.81, "field along c": 1.6, "mean": 5.74}}, "LAK": {"equal_mean_free_paths": {"field along a": 56.9, "field along c": -20.5, "mean": 31.1}, "equal_relaxation_times": {"field along a": 47.0, "field along c": -18.7, "mean": 25.1}}, "HSE06": {"equal_mean_free_paths": {"field along a": 37.8, "field along c": -16.8, "mean": 19.6}, "equal_relaxation_times": {"field along a": 39.3, "field along c": -6.99, "mean": 23.9}}, "r²SCAN with spin–orbit coupling": {"equal_mean_free_paths": {"field along a": 22.0, "field along c": -18.3, "mean": 8.59}, "equal_relaxation_times": {"field along a": 29.7, "field along c": -6.57, "mean": 17.6}}}, "its_mean_for_equal_paths": {"sign": "The methods disagree on its sign.", "range_across_methods_1e-10_m3_C": 36.3, "as_percent_of_their_mean_size": 250.0, "equal_times_give_the_opposite_sign_in": ["PBEsol"]}, "from_that_mean": {"r²SCAN": {"sign": "as of holes", "Hall_density_1e22_per_cm3": 0.71, "Hall_density_per_atom": 0.169, "Hall_mobility_for_each_nm_of_path_cm2_V_s": 1.36}, "LAK": {"sign": "as of holes", "Hall_density_1e22_per_cm3": 0.201, "Hall_density_per_atom": 0.0479, "Hall_mobility_for_each_nm_of_path_cm2_V_s": 3.68}, "HSE06": {"sign": "as of holes", "Hall_density_1e22_per_cm3": 0.318, "Hall_density_per_atom": 0.0759, "Hall_mobility_for_each_nm_of_path_cm2_V_s": 2.67}, "r²SCAN with spin–orbit coupling": {"sign": "as of holes", "Hall_density_1e22_per_cm3": 0.727, "Hall_density_per_atom": 0.173, "Hall_mobility_for_each_nm_of_path_cm2_V_s": 1.32}}, "by_band_in_r²SCAN_for_equal_paths": {"about": "The bands near the Fermi level, upwards in energy, but for those with next to no part. Two that a screw axis sticks together on a face of the zone count as one.", "bands": [{"percent_of_the_conductivity": 0.0, "part_of_the_mean_Hall_coefficient_1e-10_m3_C": 0.031}, {"percent_of_the_conductivity": 51.2, "part_of_the_mean_Hall_coefficient_1e-10_m3_C": 38.5}, {"percent_of_the_conductivity": 48.7, "part_of_the_mean_Hall_coefficient_1e-10_m3_C": -29.7}, {"percent_of_the_conductivity": 0.0, "part_of_the_mean_Hall_coefficient_1e-10_m3_C": -0.011}]}, "magnetoresistance": {"about": "The rise of the resistivity in a field, in % and to no finer than 0.001, for equal paths. It depends only on the field times the path. A mean is over fields and currents along x, y and z. These values have no lab check.", "transverse_mean": {"r²SCAN": {"100 T nm": 3.3, "1000 T nm": 120.0}, "PBEsol": {"100 T nm": 3.3, "1000 T nm": 110.0}, "LAK": {"100 T nm": 3.4, "1000 T nm": 120.0}, "HSE06": {"100 T nm": 3.4, "1000 T nm": 120.0}, "r²SCAN with spin–orbit coupling": {"100 T nm": 3.2, "1000 T nm": 120.0}}, "longitudinal_mean": {"r²SCAN": {"100 T nm": 1.2, "1000 T nm": 13.0}, "PBEsol": {"100 T nm": 0.98, "1000 T nm": 13.0}, "LAK": {"100 T nm": 1.3, "1000 T nm": 12.0}, "HSE06": {"100 T nm": 1.2, "1000 T nm": 13.0}, "r²SCAN with spin–orbit coupling": {"100 T nm": 1.1, "1000 T nm": 13.0}}, "in_r²SCAN_at_100_T_nm": {"field along x": {"current along x": 1.3, "current along y": 2.7, "current along z": 2.4}, "field along y": {"current along x": 2.7, "current along y": 1.3, "current along z": 2.4}, "field along z": {"current along x": 4.9, "current along y": 4.9, "current along z": 1.0}}}, "Fermi_surface": {"r²SCAN": {"rho_lambda_1e-16_ohm_m2": {"along a": 59.2, "along c": 78.3, "mean": 64.4}, "mean_speed_1e5_m_s": 5.11, "ballistic_conductance_1e15_S_m2": {"(001)": 0.101, "(100)": 0.119, "(110)": 0.121, "(101)": 0.12, "(111)": 0.12}}, "PBEsol": {"rho_lambda_1e-16_ohm_m2": {"along a": 42.1, "along c": 42.3, "mean": 42.2}, "mean_speed_1e5_m_s": 5.18, "ballistic_conductance_1e15_S_m2": {"(001)": 0.172, "(100)": 0.172, "(110)": 0.175, "(101)": 0.178, "(111)": 0.178}}, "LAK": {"rho_lambda_1e-16_ohm_m2": {"along a": 76.5, "along c": 106.0, "mean": 84.4}, "mean_speed_1e5_m_s": 4.9, "ballistic_conductance_1e15_S_m2": {"(001)": 0.0745, "(100)": 0.0917, "(110)": 0.0929, "(101)": 0.0922, "(111)": 0.0925}}, "HSE06": {"rho_lambda_1e-16_ohm_m2": {"along a": 66.3, "along c": 94.1, "mean": 73.5}, "mean_speed_1e5_m_s": 5.46, "ballistic_conductance_1e15_S_m2": {"(001)": 0.0851, "(100)": 0.106, "(110)": 0.107, "(101)": 0.106, "(111)": 0.106}}, "r²SCAN with spin–orbit coupling": {"rho_lambda_1e-16_ohm_m2": {"along a": 59.7, "along c": 78.3, "mean": 64.8}, "mean_speed_1e5_m_s": 5.09, "ballistic_conductance_1e15_S_m2": {"(001)": 0.1, "(100)": 0.119, "(110)": 0.12, "(101)": 0.12, "(111)": 0.12}}}, "at_0_K": {"Hall_coefficient_1e-10_m3_C": {"r²SCAN": {"equal_mean_free_paths": {"field along a": 21.2, "field along c": -18.8, "mean": 7.85}, "equal_relaxation_times": {"field along a": 30.8, "field along c": -7.63, "mean": 18.0}}, "PBEsol": {"equal_mean_free_paths": {"field along a": -2.25, "field along c": -16.2, "mean": -6.9}, "equal_relaxation_times": {"field along a": 9.01, "field along c": -0.531, "mean": 5.83}}, "LAK": {"equal_mean_free_paths": {"field along a": 57.5, "field along c": -21.2, "mean": 31.3}, "equal_relaxation_times": {"field along a": 48.5, "field along c": -19.5, "mean": 25.8}}, "HSE06": {"equal_mean_free_paths": {"field along a": 39.7, "field along c": -17.5, "mean": 20.6}, "equal_relaxation_times": {"field along a": 41.8, "field along c": -7.66, "mean": 25.3}}, "r²SCAN with spin–orbit coupling": {"equal_mean_free_paths": {"field along a": 21.3, "field along c": -19.6, "mean": 7.67}, "equal_relaxation_times": {"field along a": 31.1, "field along c": -8.05, "mean": 18.0}}}, "largest_change_of_a_component_with_finer_meshes_and_sheets_in_r²SCAN": {"equal_mean_free_paths": {"1e-10_m3_C": 0.03, "percent_of_the_largest_component": 0.1}, "equal_relaxation_times": {"1e-10_m3_C": 0.007, "percent_of_the_largest_component": 0.0}}}, "copper_calculated_likewise": {"Hall_coefficient_at_295_K_1e-10_m3_C": {"with_the_phonons'_scattering": {"r²SCAN": -0.399, "PBEsol": -0.389, "RPBE": -0.477}, "equal_mean_free_paths": {"r²SCAN": -0.357, "PBEsol": -0.358, "LAK": -0.35, "HSE06": -0.375}, "equal_relaxation_times": {"r²SCAN": -0.452, "PBEsol": -0.453, "LAK": -0.444, "HSE06": -0.472}}, "transverse_magnetoresistance_at_100_T_nm_percent": {"r²SCAN": 0.027, "PBEsol": 0.027, "LAK": 0.027, "HSE06": 0.028}}, "structure_in_r²SCAN": {"conventional_cell": {"lengths_A": [4.6535, 4.6535, 11.0107], "angles_deg": [90.0, 90.0, 90.0]}, "primitive_vectors_A": [[-2.3268, 2.3268, 5.5054], [2.3268, -2.3268, 5.5054], [2.3268, 2.3268, -5.5054]], "fractional_sites": [["Ba", 0.0, 0.0, 0.0], ["Mg", 0.75, 0.25, 0.5], ["Mg", 0.25, 0.75, 0.5], ["Si", 0.3878, 0.3878, 0.0], ["Si", 0.6122, 0.6122, 0.0]]}, "notes_on_the_results": {"doubts": ["In r²SCAN its bands' parts of the mean Hall coefficient for equal paths nearly cancel, so unequal scattering could change even its sign."]}, "run_times": ["r²SCAN relaxation of the crystal, with a search for lower electronic states, in our DFT code (5 atoms): 225 s on 32 vCPUs (Intel Xeon).", "r²SCAN Fermi sheets at 295 K, with their orbits in a magnetic field, in our DFT code (5 atoms): 193 s on 16 vCPUs (Intel Xeon).", "r²SCAN Fermi sheets at 0 K, with their orbits in a magnetic field, in our DFT code, 2 runs (5 atoms): 15 to 39 s each on 16 vCPUs (AMD EPYC, Intel Xeon).", "PBEsol Fermi sheets at 295 K, with their orbits in a magnetic field, in our DFT code (5 atoms): 168 s on 16 vCPUs (AMD EPYC).", "PBEsol Fermi sheets at 0 K, with their orbits in a magnetic field, in our DFT code (5 atoms): 34 s on 16 vCPUs (Intel Xeon).", "LAK Fermi sheets at 295 K, with their orbits in a magnetic field, in our DFT code (5 atoms): 113 s on 16 vCPUs (AMD EPYC).", "LAK Fermi sheets at 0 K, with their orbits in a magnetic field, in our DFT code (5 atoms): 29 s on 16 vCPUs (AMD EPYC).", "HSE06 Fermi sheets at 295 K, with their orbits in a magnetic field, in our DFT code (5 atoms): 81 s on 16 vCPUs (Intel Xeon).", "HSE06 Fermi sheets at 0 K, with their orbits in a magnetic field, in our DFT code (5 atoms): 48 s on 16 vCPUs (Intel Xeon).", "r²SCAN with spin–orbit coupling Fermi sheets at 295 K, with their orbits in a magnetic field, in our DFT code (5 atoms): 97 s on 16 vCPUs (AMD EPYC).", "r²SCAN with spin–orbit coupling Fermi sheets at 0 K, with their orbits in a magnetic field, in our DFT code (5 atoms): 52 s on 16 vCPUs (Intel Xeon)."]}